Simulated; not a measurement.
{"formula": "Ag2PO3F", "space_group": "C2/c", "property": "dielectric response", "method": {"name": "r²SCAN perturbation theory, at 0 K", "program": "dft", "known_error": "In our tests against measurements, in r²SCAN, electronic permittivities under 5, in transition metals' compounds, were typically 10% off (4 crystals), and static ones under 20 were 4% off (85, mostly measured at room temperature)."}, "notes": ["In our tests on crystals that have gaps under 1.5 eV and no Pb or Bi, the electronic permittivity was up to 40% off.", "The indices and the reflectance, at normal incidence, hold well below the gap and above the vibrations, and the polarisability is by Clausius and Mossotti's relation. A single permittivity is a mean over directions, and the single index and the reflectance follow from the mean electronic permittivity. The principal indices are listed lowest first, and the birefringence is their spread.", "Tensors have x along a and y in the plane of a and b, and a Born tensor is that of the atom at its site's listed position, with a row for each direction of the field. An element's sites are numbered in the structure's order.", "The listed frequencies are harmonic, at Γ and transverse, with each degenerate set given once. Stability away from Γ wasn't calculated.", "The remaining notes are on the crystal's structure and ground state.", "r²SCAN puts Cu's and Ag's filled d levels too high, so such a compound's gap is typically 0.8 to 1.5 eV too narrow, and can close."], "caution": "Some of these results are doubtful; see the notes after them.", "values": {"static_permittivity": 8.4, "electronic_permittivity": 3.34, "ionic_permittivity": 5.06, "refractive_index": 1.83, "principal_refractive_indices": [1.788, 1.841, 1.85], "birefringence": 0.062, "reflectance_below_the_gap": 0.086, "electronic_polarisability_Å3_per_formula_unit": 9.82, "static_permittivity_tensor": [[8.96, 0, -0.39], [0, 8.67, 0], [-0.39, 0, 7.57]], "electronic_permittivity_tensor": [[3.41, 0, 0.05], [0, 3.39, 0], [0.05, 0, 3.21]], "born_charges_e": [{"site": "Ag1", "mean": 1.41, "tensor": [[1.22, 0.22, 0.18], [0.18, 1.29, -0.21], [0.16, -0.12, 1.71]]}, {"site": "Ag2", "mean": 1.36, "tensor": [[1.42, 0, -0.05], [0, 1.26, 0], [-0.01, 0, 1.39]]}, {"site": "Ag3", "mean": 1.32, "tensor": [[1.4, 0.09, 0.19], [-0.07, 1.44, -0.04], [0.17, 0.04, 1.13]]}, {"site": "P", "mean": 3.42, "tensor": [[3.87, 0.18, -0.02], [0.07, 3.29, -0.2], [-0.04, -0.12, 3.1]]}, {"site": "O1", "mean": -1.68, "tensor": [[-2.03, -0.64, -0.12], [-0.57, -1.7, 0.16], [-0.25, 0.09, -1.3]]}, {"site": "O2", "mean": -1.67, "tensor": [[-2.28, 0.29, -0.05], [0.23, -1.46, -0.04], [-0.01, -0.09, -1.27]]}, {"site": "O3", "mean": -1.67, "tensor": [[-1.57, 0.12, -0.2], [0.08, -1.97, -0.44], [-0.15, -0.59, -1.47]]}, {"site": "F", "mean": -1.11, "tensor": [[-0.71, -0.12, 0.14], [-0.14, -0.88, 0.44], [0.2, 0.51, -1.73]]}], "infrared_active_frequencies_cm-1": [27, 33, 45, 47, 58, 64, 67, 69, 72, 85, 93, 94, 96, 103, 113, 125, 133, 142, 164, 177, 188, 198, 227, 232, 363, 370, 390, 402, 493, 500, 512, 516, 521, 528, 771, 804, 970, 986, 1064, 1073, 1080, 1081], "permittivity_that_each_adds": [0.08, 0.04, 0.09, 0.02, 0.11, 0.28, 0.04, 0.59, 0.0, 0.29, 0.13, 0.58, 0.01, 0.21, 0.04, 0.32, 0.11, 0.41, 0.31, 0.17, 0.31, 0.1, 0.03, 0.05, 0.0, 0.0, 0.0, 0.01, 0.08, 0.02, 0.03, 0.07, 0.1, 0.0, 0.1, 0.02, 0.03, 0.01, 0.07, 0.02, 0.07, 0.1], "other_optical_frequencies_cm-1": [28, 30, 49, 51, 56, 62, 65, 67, 80, 94, 107, 127, 137, 141, 141, 157, 160, 185, 188, 230, 241, 362, 369, 382, 396, 500, 500, 517, 517, 530, 535, 790, 791, 979, 980, 1060, 1065, 1080, 1090], "highest_polar_longitudinal_frequency_cm-1": 1148}, "structure": {"cell": {"a": 9.35, "b": 5.446, "c": 14.825, "beta": 84.83}, "sites": [["Ag", "4a", 0, 0, 0], ["Ag", "4e", 0, 0.0336, 0.25], ["Ag", "8f", 0.1255, 0.4466, 0.6768], ["P", "8f", 0.1947, 0.4506, 0.883], ["O", "8f", 0.0802, 0.2547, 0.8751], ["O", "8f", 0.1539, 0.1491, 0.1146], ["O", "8f", 0.1839, 0.3364, 0.3176], ["F", "8f", 0.1571, 0.4339, 0.4805]], "relaxed_in": "r²SCAN", "starting_structure": "a measured one from the Crystallography Open Database"}, "ground_state": {"method": "r²SCAN", "program": "dft", "energy_above_hull_meV_per_atom": 4, "magnetic_order": "none"}, "notes_on_the_results": {"notes": ["The least direct gap is only 1.39 eV in r²SCAN, whose gaps are usually too narrow, so the electronic permittivity and the figures that follow from it may be too large. In our tests r²SCAN's ε∞ was 7% above measurement in GaAs, but 29% in Cu₂O, whose band edge has d states.", "Of the 5.06 that the ions add to the mean permittivity, 0.59 comes from the vibration at 69 cm⁻¹ (kinetic energy 79% Ag and 12% O), 0.58 from that at 94 cm⁻¹ (39% Ag, 34% F and 21% O) and 0.41 from that at 142 cm⁻¹ (40% F, 33% Ag, 15% O and 11% P). The lowest vibration that adds 0.1 or more is at 58 cm⁻¹ (77% Ag and 11% O), and adds 0.11. The polar vibrations' mean frequency, weighted by what each adds and taken over inverse squares, is 96 cm⁻¹. That leaves out those under 33 cm⁻¹, which together add only 0.08.", "The lowest optical vibration's kinetic energy is 66% Ag, 14% O and 10% P, and the highest one's 56% O and 44% P.", "The structure's symmetry forbids piezoelectricity."]}, "run_times": {"this_property": ["r²SCAN DFPT Γ-point phonons, permittivity and Born charges with their ground state (28 atoms, 72 k-points, further k-points of its own for the field's response): 6.0 min on 16 vCPUs (AMD EPYC)."]}}